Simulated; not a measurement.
{"formula": "Cr3Si", "space_group": "Pm-3n", "property": "the elastic constants, and the bulk, shear and Young's moduli", "method": {"name": "small strains, starting from the crystal as relaxed in PBE", "program": "our DFT code", "run_in": "PBE", "as_run": ["Our DFT code strained the relaxed crystal, in PBE."], "in_general": "The cell is strained slightly along each independent direction, its atoms are relaxed, and the elastic constants are read from the stresses, in the ground state's own method and magnetic order. The moduli are Hill's means for a dense polycrystal at 0 K. They say how a perfect crystal gives at first, and nothing of when it yields or breaks. Our DFT code, VASP or ABINIT gives the forces and stresses, and our own scripts fit the constants to them. Outside our DFT code they also relax the atoms, and they correct VASP's stress for its cutoff."}, "notes": ["Our DFT code strained the relaxed crystal, in PBE."], "values": {"bulk_modulus_in_GPa": 247, "shear_modulus_in_GPa": 155, "Young's_modulus_in_GPa": 384}, "structure": {"cell": {"a": 4.513}, "sites": [["Cr", "6c", 0.25, 0, 0.5], ["Si", "2a", 0, 0, 0]], "relaxed_in": "PBE", "starting_structure": "a measured one from the Crystallography Open Database"}, "notes_on_the_results": {"notes": ["Elastic constants in GPa (atoms relaxed under strains of about 2%): C₁₁ = 481, C₁₂ = 130, C₄₄ = 143.", "A polycrystal, by Hill's mean: bulk modulus 247 GPa, shear modulus 155 GPa, Young's modulus 384 GPa, Poisson's ratio 0.24."]}, "run_times": {"this_calculation": ["Our DFT code, PBE relaxation in a fixed cell for the elastic constants, 2 runs (8 atoms, 15×15×15 k-mesh): 53 s (5 steps) and 63 s (4 steps) on 16 vCPUs (Intel Xeon)."]}}